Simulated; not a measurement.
{"formula": "La4In5", "space_group": "P6_3/mcm", "property": "plasma frequency and Fermi velocity", "method": {"name": "r²SCAN", "program": "The DFT code and BoltzTraP2 26.3.1", "known_error": "In our tests on 28 metals, its plasma frequencies missed the measured ones by 13% in the median and were mostly too high, most of all in the magnets Fe and FeSn, at 1.7 and 2.6 times the measured."}, "notes": ["BoltzTraP2 interpolated the bands from 4263 irreducible k-points. The sums over the Fermi surface are at 300 K, without spin–orbit coupling. The plasma frequency is Drude's, unscreened. All electrons are taken to have one mean free path λ, which isn't calculated. Correlations that make electrons heavier are left out."], "values": {"plasma_frequency_eV": 2.37, "rms_fermi_velocity_1e5_m_per_s": 2.88, "resistivity_times_mean_free_path_1e-16_ohm_m2": 28.3, "lowest_plasma_frequency_eV": 2.06, "highest_plasma_frequency_eV": 2.88, "resistivity_times_mean_free_path_along_best_axis_1e-16_ohm_m2": 20.5, "resistivity_times_mean_free_path_along_worst_axis_1e-16_ohm_m2": 34.9}, "structure": {"cell": {"a": 9.717, "c": 6.738}, "sites": [["La", "2b", 0, 0, 0], ["La", "6g", 0.369, 0, 0.25], ["In", "4d", "1/3", "2/3", 0], ["In", "6g", 0.6955, 0, 0.25]], "relaxed_in": "r²SCAN", "starting_structure": "a calculated one from the Alexandria database"}, "ground_state": {"method": "r²SCAN", "program": "dft", "energy_above_hull_meV_per_atom": 109, "magnetic_order": "none"}, "notes_on_the_results": {"notes": ["The plasma frequency is 2.06 eV in the ab plane and 2.88 along c, with a root mean square of 2.37. On their own k-mesh, these sums have 0.79 states per eV and atom at the Fermi level.", "The resistivity times λ is 34.9 × 10⁻¹⁶ Ω m² in the ab plane and 20.5 along c, with a harmonic mean of 28.3."]}, "run_times": {"this_property": ["r²SCAN single point with band energies, 15 runs (18 atoms, 96 k-points): from 8 s (bands at 20 k-points) to 4.6 min (bands at 1,421 k-points) on 16 vCPUs, summing to 25 min.", "BoltzTraP2, band interpolation and Boltzmann transport, 6 runs (18 atoms, 10 bands): from 2 s (48 irreducible k-points) to 29 s (1,500 irreducible k-points) on 4 vCPUs (AMD EPYC), summing to 48 s.", "BoltzTraP2, band interpolation and Boltzmann transport (18 atoms, 10 bands, 4,263 irreducible k-points): 2.1 min on 32 vCPUs (AMD EPYC).", "Together these used 7.7 vCPU-hours."]}}